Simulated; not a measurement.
{"formula": "CoPa2S6", "space_group": "P2_1/c", "property": "magnetic ordering temperature, exchange couplings and magnons", "method": {"name": "r²SCAN fit to collinear orders' energies, with a classical Monte Carlo", "program": "The DFT code and UppASD 6.0.2", "known_error": "On insulators in our tests, it came within a quarter of the measured ordering temperature for 8 of 17, and was mostly too high."}, "notes": ["The couplings are from the energies of collinear orders, with the relaxed crystal held. 17 runs were made, in cells of up to 36 atoms. The k-meshes have 24 to 48 points.", "The Curie–Weiss temperature is much rougher than an ordering temperature, and can have the wrong sign where couplings compete.", "A coupling's neighbours are the number of such pairs that an atom of its first site has, on average.", "With the same couplings, quantum spins S would have mean-field and Curie–Weiss temperatures (S + 1)/S times as large as these classical ones.", "The values leave out spin–orbit coupling.", "The remaining notes are on the crystal's structure and ground state.", "Few compounds of Pa have been made, so a missing competing phase is likelier than usual.", "r²SCAN can choose the wrong magnetic order, or give one to a crystal that really has none."], "caution": "Some of these results are doubtful; see the notes after them.", "values": {"curie_temperature_K": 28, "mean_field_temperature_K": 36, "curie_weiss_temperature_K": 36, "model_keeps_the_order": true, "magnon_bandwidth_meV": 33, "spin_wave_stiffness_meV_Å2": 116, "exchange_stiffness_pJ_per_m": 0.26, "mean_spins_with_what_they_induce_μB": {"Co": 1.0}, "chief_couplings": [{"pair": "Co–Co", "distance_Å": 5.93, "neighbours": 2, "J_meV": 0.4}, {"pair": "Co–Co", "distance_Å": 6.23, "neighbours": 4, "J_meV": 1.33}, {"pair": "Co–Co", "distance_Å": 6.27, "neighbours": 4, "J_meV": 0.76}, {"pair": "Co–Co", "distance_Å": 7.01, "neighbours": 2, "J_meV": 0.09}, {"pair": "Co–Co", "distance_Å": 8.48, "neighbours": 2, "J_meV": -0.16}, {"pair": "Co–Co", "distance_Å": 9.18, "neighbours": 2, "J_meV": 0.09}]}, "structure": {"cell": {"a": 5.93, "b": 7.01, "c": 10.291, "beta": 124.49}, "sites": [["Co", "2a", 0, 0, 0], ["Pa", "4e", 0.191, 0.1288, 0.7456], ["S", "4e", 0.0961, 0.18, 0.4403], ["S", "4e", 0.2768, 0.6625, 0.4475], ["S", "4e", 0.3803, 0.029, 0.2485]], "relaxed_in": "r²SCAN", "starting_structure": "a calculated one from the Alexandria database"}, "ground_state": {"method": "r²SCAN", "program": "dft", "energy_above_hull_meV_per_atom": 0, "magnetic_order": "ferromagnetic"}, "notes_on_the_results": {"notes": ["They are fitted to E = −Σ J e·e over pairs of unit vectors, so a positive J favours parallel spins. There are 6 couplings, out to 9.2 Å, which take in those of longer bonds. The fit has no separate term for one bond within that reach, at 9.18 Å, so its coupling is either missing or taken in by others. The fit misses the energies by 0.09 meV per spin, where those energies span 8.4 meV per spin. So large a misfit could hide weak couplings that matter, so the results are rough.", "All of one atom's couplings add up to: Co +9.23 meV.", "In the model this order is stable against every small turn, so no spiral, canting or other order lies lower.", "The magnons are from linear spin-wave theory without anisotropy. Their stiffness is the geometric mean of three principal values that run from 89 to 150 meV Å².", "The remaining notes are on the crystal's structure and ground state.", "Without a U, the gap in r²SCAN of a compound with moments on an open d shell can be several times too narrow."]}, "run_times": {"this_property": ["r²SCAN single point, 17 runs (spin-polarised): from 9 s (36 atoms, 24 k-points) to 63 s (36 atoms, 32 k-points) on 16 vCPUs, summing to 8.7 min.", "UppASD, classical Heisenberg Monte Carlo temperature scan with the model's ground state and spin waves (2 spins and 16 couplings per cell, supercells of some thousands of spins): 19 s on 16 vCPUs (AMD EPYC).", "Together these used 2.4 vCPU-hours."]}}